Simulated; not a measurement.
{"formula": "AgHfTeO6", "space_group": "C2/c", "property": "altermagnetism and spin splitting", "method": {"name": "r²SCAN", "program": "dft", "known_error": "Its classing of a given order agreed with a second analysis for all 137 antiferromagnets in our tests, so it is as sure as the calculated order and structure."}, "notes": ["These values belong to the calculated collinear order, which may well not be the real one, and another order would have others.", "In the calculated order, spins are opposed in all of the Ag–Ag pairs at 4.75 Å and in none at 5.19 Å. The real crystal's pattern can be another.", "The values leave out spin–orbit coupling.", "The remaining notes are on the crystal's structure and ground state.", "r²SCAN can choose the wrong magnetic order, or give one to a crystal that really has none."], "caution": "Some of these results are doubtful; see the notes after them.", "values": {"is_altermagnet": false, "largest_spin_moment_within_a_sphere_μB": 0.47, "best_other_order_less_best_altermagnet_meV_per_magnetic_atom": -0.8}, "structure": {"cell": {"a": 5.194, "b": 9.693, "c": 9.493, "beta": 91.56}, "sites": [["Ag", "4a", 0, 0, 0], ["Hf", "4e", 0, 0.3007, 0.25], ["Te", "4e", 0, 0.6265, 0.25], ["O", "8f", 0.1499, 0.4747, 0.3575], ["O", "8f", 0.1778, 0.239, 0.8601], ["O", "8f", 0.1976, 0.1435, 0.3668]], "relaxed_in": "r²SCAN", "starting_structure": "a calculated one from the Alexandria database"}, "ground_state": {"method": "r²SCAN", "program": "dft", "energy_above_hull_meV_per_atom": 80, "magnetic_order": "antiferromagnetic"}, "notes_on_the_results": {"notes": ["It isn't an altermagnet, since a translation takes one spin's atoms to the other's, which makes the two spins' bands the same at every k-point. Of the orders that were searched, the best altermagnet lies within 1 meV per Ag of it, which is too close to rank.", "The remaining notes are on the crystal's structure and ground state.", "The crystal's relaxation began in space group P-31c with 18 atoms in the primitive cell, and didn't keep that symmetry.", "Against the structure on which the magnetic orders were first compared, the lowest one's relaxation strains the crystal by up to 4.1% and shifts atoms by up to 0.48 Å.", "Without a U, the gap in r²SCAN of a compound with moments on an open d shell can be several times too narrow."]}}